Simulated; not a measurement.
{"formula": "LaIr3Si2", "space_group": "P6/mmm", "property": "optical response and colour of a metal", "method": {"name": "r²SCAN", "program": "dft", "known_error": "In our tests on 21 metals, its reflectance near 633 nm missed the measured one by 4 percentage points in the median, but by 19 to 28 in copper, TiN and AuAl₂, and in an earlier test by 38 in VN."}, "notes": ["The spectrum is that of independent particles, without local fields or spin–orbit coupling. The free electrons' damping isn't calculated, but taken as 0.1 eV. The transitions between bands are smeared by 0.1 eV, and their lifetimes, which would smooth peaks and dips, are left out.", "A reflectance is a flat surface's at normal incidence, and the colour is that of its mirror reflection in daylight. They and ε are means over polarisations. The film is free-standing and has that mean ε, and the sunlight is AM1.5G. The sphere is far smaller than the wavelength, and a value for a range is a mean over photon energy.", "r²SCAN misplaces the f levels of La, so the transitions from or to them are unreliable.", "The lowest plasmon is taken as the first energy at which ε₁ rises through zero with an ε₂ under 2, or under 5 if that zero is sharp. The strongest peak of energy loss can lie far higher. Over 8 eV ε₁ often grazes zero, so the plasmon can be many eV wide, and another zero could have counted. Its energy hasn't been tested against measurement."], "structure": {"cell": {"a": 5.632, "c": 3.668}, "sites": [["La", "1a", 0, 0, 0], ["Ir", "3g", 0.5, 0, 0.5], ["Si", "2c", "1/3", "2/3", 0]], "relaxed_in": "r²SCAN", "starting_structure": "a calculated one from the Alexandria database"}, "values": {"unscreened_plasma_energy_of_free_electrons_eV": 5.65, "least_unscreened_plasma_energy_over_polarisations_eV": 3.34, "polarisation_of_plasmon_and_onset": "along c", "lowest_plasmon_eV": 16.79, "interband_onset_eV": null, "reflectance_percent": {"450 nm": 52, "550 nm": 59, "633 nm": 65, "650 nm": 65}, "permittivity_at_633_nm": {"ε1": 1.7, "ε2": 17}, "interband_ε2": {"0.5 eV": 51, "0.75 eV": 17, "1 eV": 13, "1.25 eV": 12, "1.5 eV": 12, "2 eV": 17, "3 eV": 8.9, "5 eV": 7.5}, "colour_CIELAB": {"L*": 82, "a*": 1, "b*": 9, "C*": 9}, "sunlight_absorbed_by_an_opaque_piece_percent": 40, "daylight_through_a_10_nm_film_percent": 27, "width_of_hyperbolic_range_eV": 0.0, "absorption_of_a_small_sphere_in_water_um2_per_um3": {"400 to 700 nm": 20, "700 to 1350 nm": 2.8}, "mean_interband_ε2_from_800_to_2500_nm": 17}, "ground_state": {"method": "r²SCAN", "program": "dft", "energy_above_hull_meV_per_atom": 25, "magnetic_order": "none"}, "notes_on_the_results": {"notes": ["The free electrons' plasma energy is 5.65 eV (3.3 across c and 8.6 along c). The plasmon is given for light polarised along c, where the crystal conducts best. That polarisation's ε₁ first rises through zero at 2.91 eV, but with an ε₂ of 5.0 that is too damped to count as a plasmon. With such a loss a zero counts only if its width is under a fifth of its energy, and this one's width is 0.80 eV. The lowest zero that is sharp, or has little loss, is the plasmon at 16.79 eV.", "Up to 8 eV, the mean ε₂ of the transitions between bands has local peaks of 19 at 2.5 eV, 9.3 at 5.2 eV and 11 at 6.8 eV. For light polarised along c, the ε₂ of the transitions between bands is already over 1 at 0.3 eV, the lowest energy that is looked at, so no onset is given. A clear window, in which it stays under 1 just above the plasmon, is looked for only where the plasmon lies under 5 eV.", "At 633 nm, by axis, ε is 10 + 24i across c and −15 + 3.5i along c. Depending on the polarisation, it reflects 53% across c and 90% along c, a contrast of 37 points.", "Between 0.5 and 5 eV, a small sphere of it in water absorbs with its most prominent peak at 4.48 eV, where its cross-section for each volume is 41 μm² per μm³ and ε is 1.9 + 7.0i for the polarisation that absorbs most. The sphere's plasmon needs ε₁ near −3.5 and a small ε₂.", "From 0.66 eV to 2.52 eV, ε₁ is negative for one polarisation and positive for another, and that is the widest of several such stretches. But to count as hyperbolic it has to be larger in size than ε₂ in both, and no such range is 0.05 eV wide. Within that stretch it comes nearest at 1.48 eV, where ε is 16 + 17i across c and −35 + 5.9i along c.", "The remaining notes are on the crystal's structure and ground state.", "The crystal lies 25 meV per atom above another structure of this formula, one built by analogy with a form of PrIr₃Si₂, in space group Imma."]}, "run_times": {"this_property": ["r²SCAN single point with independent-particle optics (6 atoms, 768 k-points, 95 bands, k·p interpolation between the k-points): 51 s on 4 vCPUs (AMD EPYC)."]}}